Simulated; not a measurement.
{"formula": "Rh4IrCu", "space_group": "C2/m", "property": "relaxed structure and formation energy", "method": {"name": "r²SCAN", "program": "dft", "known_error": "On alloys and other crystals with few anions or none in our tests, it missed measured formation enthalpies by 0.05 eV per atom and volumes by 1.5% on average. Its competing phases and elements may have used any of our builds. Put on one zero, their energies agreed within 0.13 meV per atom in nine of ten, but about one magnetic run in fifty ended in another state."}, "notes": ["A learned potential took the relaxation's first steps, and DFT finished it. No distortion of lower symmetry was looked for, except any that an order of spins or orbitals brings, so the crystal may be unstable against one.", "The values with spin–orbit coupling rest on a further run, with no atom moved and the spins started along c. All the others leave it out.", "The hull is built from a list of measured and predicted phases of these elements, in the same method. Most of those were relaxed by a learned potential and then loosely by DFT, which in a few left the potential's cell as it was.", "In our tests the cohesive energies of 22 transition metals missed by 0.4 eV per atom on average, and a compound carries its elements' errors in proportion.", "The states at the Fermi level are averaged over about 0.1 eV.", "A label such as Rh1 counts that element's sites, in the structure's order.", "The formation energy is relative to fcc Rh, fcc Ir and fcc Cu.", "Our list of phases has no other structure of this formula, so none was compared."], "caution": "Some of these results are doubtful; see the notes after them.", "values": {"formation_energy_eV_per_atom": 0.032, "energy_above_hull_meV_per_atom": 47, "cohesive_energy_eV_per_atom": 5.43, "band_gap_eV": 0.0, "states_at_fermi_level_per_eV_per_atom": 1.4, "unenhanced_sommerfeld_coefficient_mJ_per_K2_per_mol_of_atoms": 3.3, "density_g_per_cm3": 13.65, "volume_Å3_per_atom": 13.53, "magnetic_order": "ferromagnetic", "kind_of_order_is_decided_in_this_method": false, "net_moment_μB_per_formula_unit": 0.19, "formation_energy_with_spin_orbit_eV_per_atom": 0.026, "band_gap_with_spin_orbit_eV": 0.0, "dimensions_of_bonding": 3, "is_polar": false, "nearest_neighbours_Å": {"Rh–Rh": 2.63, "Rh–Cu": 2.66, "Rh–Ir": 2.67}, "neighbours": {"Rh1": "7 Rh (2 at 2.63, 1 at 2.67 and 4 at 2.69 Å), 3 Cu at 2.66 Å and 2 Ir at 2.69 Å [cuboctahedron]", "Rh2": "2 Cu at 2.66 Å, 7 Rh (1 at 2.67, 4 at 2.69 and 2 at 2.70 Å) and 3 Ir (2 at 2.67 and 1 at 2.69 Å) [cuboctahedron]", "Ir": "10 Rh (4 at 2.67 and 6 at 2.69 Å) and 2 Ir at 2.69 Å [cuboctahedron]", "Cu": "10 Rh at 2.66 Å and 2 Cu at 2.69 Å [cuboctahedron]"}, "shortest_distances_of_other_pairs_Å": {"Ir–Cu": 3.77}, "lowest_mixture_of_other_formulas": [{"formula": "Rh4Ir", "space_group": "I4/m", "share_of_atoms": 0.833, "formation_energy_eV_per_atom": -0.018, "structure_is_from": "Alexandria"}, {"formula": "Cu", "share_of_atoms": 0.167}], "energy_above_that_mixture_meV_per_atom": 47}, "structure": {"cell": {"a": 8.861, "b": 2.687, "c": 7.533, "beta": 115.17}, "sites": [["Rh", "4i", 0.3321, 0, 0.6635], ["Rh", "4i", 0.3354, 0, 0.1684], ["Ir", "2a", 0, 0, 0], ["Cu", "2c", 0, 0, 0.5]], "relaxed_in": "r²SCAN", "before_relaxation": {"source": "a calculated one from the Alexandria database", "space_group": "C2/m", "cell": {"a": 8.975, "b": 2.712, "c": 7.635, "beta": 115.16}, "sites": [["Rh", "4i", 0.3329, 0, 0.6641], ["Rh", "4i", 0.3351, 0, 0.168], ["Ir", "2a", 0, 0, 0], ["Cu", "2c", 0, 0, 0.5]]}}, "notes_on_the_results": {"notes": ["The magnetic order is undecided, since the lowest states are too close to rank with confidence. DFT often gives a metal weak moments that the real one lacks, so this one's may not be real.", "Its states at the Fermi level have no value with spin–orbit coupling, since the ground state and the further runs with it and without it don't all have the same net moment, which may or may not be the coupling's doing."]}, "run_times": {"relaxation_and_ground_state": ["The learned potential PET-MAD, first guess at the structure, which DFT may not use (6 atoms): 16 s on 4 vCPUs (AMD EPYC).", "r²SCAN single point, 8 runs (6 atoms): from 10 s (432 k-points, light settings) to 37 s (432 k-points, spin-polarised, light settings) on 4 vCPUs (AMD EPYC), summing to 2.9 min.", "r²SCAN single point, 3 runs (spin-polarised): from 12 s (12 atoms, 216 k-points, light settings) to 21 s (6 atoms, 972 k-points) on 16 vCPUs (AMD EPYC), summing to 46 s.", "r²SCAN relaxation, 3 runs (6 atoms): from 11 s (972 k-points, 4 steps) to 33 s (972 k-points, spin-polarised, 4 steps) on 16 vCPUs (AMD EPYC), summing to 66 s.", "r²SCAN single point with band energies (6 atoms, 972 k-points, bands at 614 k-points, spin-polarised): 28 s on 16 vCPUs (AMD EPYC).", "r²SCAN single point with density of states (6 atoms, 288 k-points, 2,304-point k-mesh for the density of states, spin-polarised): 17 s on 16 vCPUs (AMD EPYC).", "r²SCAN+SOC single point with density of states (6 atoms, 288 k-points, 2,304-point k-mesh for the density of states): 56 s on 16 vCPUs (AMD EPYC).", "Together these used 70 vCPU-minutes."]}}